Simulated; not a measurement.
{"formula": "Y3Mg3Pd2Cu", "space_group": "P-62m", "property": "orbital make-up of the electronic states", "method": {"name": "r²SCAN, with Löwdin's projections of the states", "program": "our DFT code", "known_error": "In our tests on 61 crystals, our DFT code and VASP agreed within 0.05 eV on a centre and 1 point on a share nine times in ten, but another choice of orbitals often changes a share by 10 to 60% of itself, and typically moves a centre by 0.1 eV, or by 0.3 for an early metal's d and 0.7 for a metal's p."}, "notes": ["Our DFT code projects the states on free atoms' orbitals, made orthogonal by Löwdin's method, and our own script averages over energy, so counts and shares are approximate.", "A shell's centre is the mean energy of the middle 80% of its filled states, over all its element's atoms, and its marks are the means around their 10% and 90% points. Its count includes its share of the bonds, so a formally empty shell has one too.", "Energies are from the Fermi level, and states are counted down to −12 eV, or −17 for Y 4d. A shell may have gaps between its marks, so its centre is a mean and needn't be a level. Weight in a distant band can pull a mark far out, and the centre too.", "Densities of states are of both spins, and are converged to about 5%, except beside narrow peaks and in dips. Those at the Fermi level are averaged over about 0.1 eV, so beside a steep edge they take in its tail.", "The d shell of Y is wide enough to take in part of the neighbours' states, so its weight in the filled states and at the Fermi level can be too high."], "caution": "Some of these results are doubtful; see the notes after them.", "values": {"filled_shells": {"Y 4d": {"electrons_per_atom": 2.2, "centre_eV": -1.92, "lower_mark_eV": -4.0, "upper_mark_eV": -0.2}, "Pd 4d": {"electrons_per_atom": 9.4, "centre_eV": -3.46, "lower_mark_eV": -4.0, "upper_mark_eV": -2.8}, "Cu 3d": {"electrons_per_atom": 9.8, "centre_eV": -3.21, "lower_mark_eV": -3.6, "upper_mark_eV": -2.9}}, "states_at_the_fermi_level_per_eV_per_atom": 0.77, "mean_states_per_eV_per_atom_in_ranges_from_the_fermi_level": {"−1.5 to 0 eV": 0.47, "−0.3 to 0 eV": 0.72, "0 to 0.3 eV": 0.77, "0 to 1.5 eV": 0.63}, "shares_at_the_fermi_level_percent": {"Y 4d": 54, "Pd 4d": 4, "Cu 3d": 1, "the rest": 41}, "states_at_the_fermi_level_per_eV_per_atom_of_its_element": {"Y 4d": 1.24, "Pd 4d": 0.12, "Cu 3d": 0.089}}, "structure": {"cell": {"a": 7.507, "c": 3.959}, "sites": [["Y", "3f", 0.4144, 0, 0], ["Mg", "3g", 0.7585, 0, 0.5], ["Pd", "2d", "1/3", "2/3", 0.5], ["Cu", "1a", 0, 0, 0]], "relaxed_in": "r²SCAN", "starting_structure": "a calculated one from the Open Quantum Materials Database"}, "ground_state": {"method": "r²SCAN", "program": "our DFT code", "energy_above_hull_meV_per_atom": 0, "magnetic_order": "none"}, "notes_on_the_results": {"notes": ["Within 1.5 eV of the Fermi level the density of states, per eV and atom and averaged over about 0.1 eV, is highest (0.91) at the upper end of that range. Within 1.5 eV of the Fermi level it is lowest (0.21) at −1.05 eV.", "The rest of the states lies in shells that aren't named, such as most elements' outer s, or in no orbital, as between the atoms. At the Fermi level it is so large that the named shells are a poor description. Most metals' empty p shells aren't projected on, so their neighbours' counts and shares take in part of that weight."]}, "run_times": {"this_property": ["Our DFT code, r²SCAN single point with density of states (9 atoms, 324 k-points, 1,700-point k-mesh for the density of states): 24 s on 16 vCPUs (AMD EPYC)."]}}